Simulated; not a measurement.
{"formula": "TaRuAu", "space_group": "I4mm", "property": "orbital make-up of the electronic states", "method": {"name": "r²SCAN, with Löwdin's projections of the states", "program": "our DFT code", "known_error": "In our tests on 61 crystals, our DFT code and VASP agreed within 0.05 eV on a centre and 1 point on a share nine times in ten, but another choice of orbitals often changes a share by 10 to 60% of itself, and typically moves a centre by 0.1 eV, or by 0.3 for an early metal's d and 0.7 for a metal's p."}, "notes": ["Our DFT code projects the states on free atoms' orbitals, made orthogonal by Löwdin's method, and our own script averages over energy, so counts and shares are approximate.", "A shell's centre is the mean energy of the middle 80% of its filled states, over all its element's atoms, and its marks are the means around their 10% and 90% points. Its count includes its share of the bonds, so a formally empty shell has one too.", "Energies are from the Fermi level, and states are counted down to −12 eV, or −17 for Ta 5d. A shell may have gaps between its marks, so its centre is a mean and needn't be a level. Weight in a distant band can pull a mark far out, and the centre too.", "Densities of states are of both spins, and are converged to about 5%, except beside narrow peaks and in dips. Those at the Fermi level are averaged over about 0.1 eV, so beside a steep edge they take in its tail.", "The rest of the states lies in shells that aren't named, such as most elements' outer s, or in no orbital, as between the atoms. Most metals' empty p shells aren't projected on, so their neighbours' counts and shares take in part of that weight.", "These states are calculated without spin–orbit coupling, which would split Au 5d and Ta 5d."], "caution": "The crystal's structure or ground state is in some doubt; see the notes after the results.", "values": {"filled_shells": {"Ta 5d": {"electrons_per_atom": 3.8, "centre_eV": -3.22, "lower_mark_eV": -6.3, "upper_mark_eV": -0.8}, "Ru 4d": {"electrons_per_atom": 7.4, "centre_eV": -2.59, "lower_mark_eV": -5.4, "upper_mark_eV": -0.9}, "Au 5d": {"electrons_per_atom": 9.5, "centre_eV": -5.3, "lower_mark_eV": -6.5, "upper_mark_eV": -2.6}}, "states_at_the_fermi_level_per_eV_per_atom": 0.089, "mean_states_per_eV_per_atom_in_ranges_from_the_fermi_level": {"−1.5 to 0 eV": 0.82, "−0.3 to 0 eV": 0.065, "0 to 0.3 eV": 0.38, "0 to 1.5 eV": 0.56}, "shares_at_the_fermi_level_percent": {"Ru 4d": 71, "Ta 5d": 12, "Au 5d": 1, "the rest": 16}, "states_at_the_fermi_level_per_eV_per_atom_of_its_element": {"Ta 5d": 0.032, "Ru 4d": 0.19, "Au 5d": 0.003}}, "structure": {"cell": {"a": 3.31, "c": 8.94}, "sites": [["Ta", "2a", 0, 0, 0], ["Ru", "2a", 0, 0, 0.3632], ["Au", "2a", 0, 0, 0.6781]], "relaxed_in": "r²SCAN", "starting_structure": "a calculated one from the Alexandria database"}, "ground_state": {"method": "r²SCAN", "program": "our DFT code", "energy_above_hull_meV_per_atom": 68, "magnetic_order": "none"}, "notes_on_the_results": {"notes": ["Within 1.5 eV of the Fermi level the density of states, per eV and atom and averaged over about 0.1 eV, is highest (1.72) at −1.45 eV. It stays above half of that from −1.63 to −1.18 eV, which reaches beyond those 1.5 eV. Within 1.5 eV of the Fermi level it is lowest (0.055) at −0.10 eV.", "The remaining notes are on the crystal's structure and ground state.", "The ground state's bands, in r²SCAN, touch or overlap only slightly, and that functional can close a real gap."]}, "run_times": {"this_property": ["Our DFT code, r²SCAN single point with density of states (3 atoms, 11×11×11 k-mesh, 21×21×21 k-mesh for the density of states): 45 s on 4 vCPUs (AMD EPYC)."]}}